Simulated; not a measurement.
{"formula": "KTlPdBr4", "space_group": "Pmmm", "property": "orbital make-up of the electronic states", "method": {"name": "r²SCAN+rVV10, with Löwdin's projections of the states", "program": "our DFT code", "known_error": "In our tests on 61 crystals, our DFT code and VASP agreed within 0.05 eV on a centre and 1 point on a share nine times in ten, but another choice of orbitals often changes a share by 10 to 60% of itself, and typically moves a centre by 0.1 eV, or by 0.3 for an early metal's d and 0.7 for a metal's p."}, "notes": ["Our DFT code projects the states on free atoms' orbitals, made orthogonal by Löwdin's method, and our own script averages over energy, so counts and shares are approximate.", "A shell's centre is the mean energy of the middle 80% of its filled states, over all its element's atoms, and its marks are the means around their 10% and 90% points. Its count includes its share of the bonds, so a formally empty shell has one too.", "Energies are from the valence-band top, and states are counted down to −12 eV, or −17 for K 3p, Tl 6s, Tl 6p and Br 4p. A shell may have gaps between its marks, so its centre is a mean and needn't be a level. Weight in a distant band can pull a mark far out, and the centre too.", "The shares of the highest filled and the lowest empty state are means over any states that are degenerate with them. Those within 0.3 eV can differ, since a flatter band nearby can outweigh that state.", "The rest of the states lies in shells that aren't named, such as most elements' outer s, or in no orbital, as between the atoms. Most metals' empty p shells aren't projected on, so their neighbours' counts and shares take in part of that weight.", "These states are calculated without spin–orbit coupling, which would split Br 4p and Tl 6p.", "The remaining notes are on the crystal's structure and ground state.", "In our tests on compounds of Rh, Ir, Pd, Pt or Au with oxygen or a halogen, the gap in r²SCAN+rVV10 was typically 30 to 50% narrower than HSE06's, which may itself be too wide."], "structure": {"cell": {"a": 4.232, "b": 7.354, "c": 7.422}, "sites": [["K", "1a", 0, 0, 0], ["Tl", "1g", 0, 0.5, 0.5], ["Pd", "1f", 0.5, 0.5, 0], ["Br", "4v", 0.5, 0.2631, 0.233]], "relaxed_in": "r²SCAN+rVV10", "starting_structure": "a calculated one from the Open Quantum Materials Database"}, "values": {"filled_shells": {"K 3p": {"electrons_per_atom": 6.0, "centre_eV": -12.53, "lower_mark_eV": -12.6, "upper_mark_eV": -12.5}, "Tl 6s": {"electrons_per_atom": 2.0, "centre_eV": -3.46, "lower_mark_eV": -4.9, "upper_mark_eV": -0.5}, "Tl 6p": {"electrons_per_atom": 0.8, "centre_eV": null, "lower_mark_eV": null, "upper_mark_eV": -0.9}, "Pd 4d": {"electrons_per_atom": 8.9, "centre_eV": -1.67, "lower_mark_eV": -4.0, "upper_mark_eV": -0.3}, "Br 4p": {"electrons_per_atom": 5.4, "centre_eV": -2.12, "lower_mark_eV": -4.0, "upper_mark_eV": -0.6}}, "shares_within_0.3_eV_of_the_valence_band_top_percent": {"Br 4p": 51, "Pd 4d": 39, "Tl 6s": 8, "the rest": 1}, "shares_within_0.3_eV_of_the_conduction_band_bottom_percent": {"Br 4p": 47, "Pd 4d": 43, "Tl 6p": 3, "the rest": 7}, "shares_of_the_highest_filled_state_percent": {"Br 4p": 61, "Pd 4d": 23, "Tl 6s": 15}, "shares_of_the_lowest_empty_state_percent": {"Pd 4d": 44, "Br 4p": 43, "Tl 6p": 5, "the rest": 8}}, "ground_state": {"method": "r²SCAN+rVV10", "program": "our DFT code", "energy_above_hull_meV_per_atom": 7, "magnetic_order": "none"}, "notes_on_the_results": {"notes": ["Part of Tl 6p lies far down, among the s bands, which pull its lower mark down to −14.5 eV, and can pull its centre too, which comes out at −4.48 eV, so neither is given as a value.", "The highest energy at which K 3p holds most of the states is −12.46 eV, and the next band begins 2.40 eV above that."]}, "run_times": {"this_property": ["Our DFT code, r²SCAN+rVV10 single point with density of states (7 atoms, 96 k-points, 832-point k-mesh for the density of states): 19 s on 16 vCPUs (Intel Xeon)."]}}